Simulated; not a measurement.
{"formula": "Ti2RhAu", "space_group": "P4/mmm", "property": "Mössbauer parameters", "of": {"nucleus": "197Au"}, "method": {"name": "r²SCAN", "program": "dft", "known_error": "Those of linear gold(I) were 11 to 38% too small, and those of square-planar gold(III) up to 1.9 mm/s off, most of all where the measured one is near zero. These runs use the DFT code's usual PAW data, as the ground state did."}, "notes": ["The hyperfine field rests on the calculated magnetic order, leaves out its orbital and dipolar parts, which can be as large, and isn't given as a value. It has hardly been tested at this nucleus, and may be several times off.", "Spin–orbit coupling is left out, which can move the gradients at and beside Au. In our tests it moved some heavy elements' by next to nothing, and Bi's in Bi₂Se₃ by over half.", "The gradients are those of the magnetic state, whose order, uneven filling of the orbitals or slight distortion can give a site a gradient or an asymmetry that the structure's symmetry forbids.", "The line was fitted to shifts from −1.47 to +2.45 mm/s, so one outside that range may be further off.", "The remaining notes are on the crystal's structure and ground state.", "r²SCAN can give a metal moments that are too large, or that the real one lacks, and can choose the wrong order."], "structure": {"cell": {"a": 4.013, "c": 3.872}, "sites": [["Ti", "2e", 0, 0.5, 0.5], ["Rh", "1a", 0, 0, 0], ["Au", "1c", 0.5, 0.5, 0]], "relaxed_in": "r²SCAN", "starting_structure": "a calculated one from the Alexandria database"}, "values": {"sites": {"Au": {"isomer_shift_mm_per_s": null, "quadrupole_splitting_mm_per_s": -0.7, "Vzz_1e21_V_per_m2": -6.58, "asymmetry": 0, "Vzz_axis": "along c", "contact_hyperfine_field_T": null}}}, "ground_state": {"method": "r²SCAN", "program": "dft", "energy_above_hull_meV_per_atom": 68, "magnetic_order": "antiferromagnetic"}, "notes_on_the_results": {"notes": ["The parameters are for atoms at rest. Velocities are for the γ ray of 77.3 keV. The splitting has the sign of eQVzz, for the ground level's tabulated quadrupole moment Q of +547 mb (Stone, IAEA, INDC(NDS)-0833, 2021).", "At Au the isomer shift comes out as +4.98 mm/s.", "At Au the calculation gives a contact hyperfine field of zero.", "By Löwdin's projections in the DFT code, Au's d orbitals hold 9.49 electrons, and dxy + dx²−y² − (dxz + dyz)/2 − dz² is +0.02, with z along the axis of Vzz. These counts move charge from anions to cations, so they compare only between sites with like neighbours, and to about 0.03 electron. A positive imbalance makes Vzz more positive, but uneven p orbitals, which aren't counted, often outweigh it.", "The isomer shift is against a source in Pt, from the density at the nucleus by a straight line that is fitted to the measured shifts of 12 sites. It misses those by nearly a fifth of their range, so the shift isn't given as a value."]}, "run_times": {"this_property": ["r²SCAN single point with electric field gradients (8 atoms, 3,150 k-points, spin-polarised): 54 s on 16 vCPUs (Intel Xeon).", "r²SCAN single point with electric field gradients on a coarser k-mesh as a check (8 atoms, 1,452 k-points, spin-polarised): 2.9 min on 4 vCPUs (Intel Xeon).", "r²SCAN single point (8 atoms, 1,728 k-points, spin-polarised): 46 s on 16 vCPUs (Intel Xeon).", "Together these used 38 vCPU-minutes."]}}